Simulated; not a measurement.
{"formula": "MgFeAlCr3O8", "space_group": "P1", "property": "effective masses", "method": {"name": "r²SCAN+U without spin–orbit coupling or phonons, as the bare bands' conductivity masses, averaged over each edge's carriers at 300 K", "program": "The DFT code and BoltzTraP2 26.3.1"}, "notes": ["A carrier's mass is the harmonic mean over directions.", "The distance to the next band is the least at one k-point, among the states within 0.1 eV of the edge.", "The moments are held in their order, which a real crystal may have lost at 300 K. Another order, even of nearly the same energy, can halve or double a heavy mass.", "Values are capped at 50 mₑ. A heavier mass is only rough, and the interpolation's noise can make it far too light.", "These masses can depend strongly on the U, and with the same U two codes differed by a quarter in one of our tests. Real carriers in such a crystal may hop as small polarons, which are left out.", "The remaining notes are on the crystal's structure and ground state.", "In our tests on oxides, the gap in r²SCAN with a U missed measured ones by 0.5 eV on average, and was about as often too wide as too narrow.", "r²SCAN+U can choose the wrong magnetic order, or give one to a crystal that really has none.", "With a U, an order of the d orbitals can distort a crystal far more than it really does."], "caution": "Some of these results are doubtful; see the notes after them.", "values": {"electron_mass_mₑ": 2.1, "electron_masses_by_direction_mₑ": {"at 5° from [1−11]": 1.4, "at 5° from [11−1]": 1.9, "at 18° from [1−1−1]": 5.5}, "electron_density_of_states_mass_mₑ": 2.0, "effective_density_of_conduction_states_at_300_K_per_cm3": 7e+19, "distance_to_the_next_conduction_band_of_its_spin_eV": 0.08, "hole_mass_mₑ": 30, "hole_masses_by_direction_mₑ": {"at 9° from a": 12, "at 20° from [01−1]": "over 50", "at 19° from [011]": "over 50"}, "hole_density_of_states_mass_mₑ": 16, "effective_density_of_valence_states_at_300_K_per_cm3": 1.6e+21, "distance_to_the_next_valence_band_of_its_spin_eV": 0.85}, "structure": {"cell": {"a": 5.839, "b": 5.862, "c": 5.866, "alpha": 60.04, "beta": 60.52, "gamma": 89.72}, "sites": [["Mg", "1a", 0, 0, 0], ["Fe", "1a", 0.2434, 0.7534, 0.499], ["Al", "1a", 0.6239, 0.3755, 0.2494], ["Cr", "1a", 0.1236, 0.3758, 0.2487], ["Cr", "1a", 0.6241, 0.8767, 0.7475], ["Cr", "1a", 0.6258, 0.374, 0.746], ["O", "1a", 0.3842, 0.611, 0.777], ["O", "1a", 0.3951, 0.611, 0.2221], ["O", "1a", 0.3972, 0.1678, 0.2205], ["O", "1a", 0.4101, 0.1461, 0.7083], ["O", "1a", 0.8322, 0.603, 0.7901], ["O", "1a", 0.8539, 0.5895, 0.2683], ["O", "1a", 0.8551, 0.1419, 0.2699], ["O", "1a", 0.868, 0.1361, 0.7221]], "relaxed_in": "r²SCAN+U (U = 2.5 eV on Fe and 1 eV on Cr)", "starting_structure": "a calculated one from the Materials Project"}, "ground_state": {"method": "r²SCAN+U", "program": "dft", "energy_above_hull_meV_per_atom": 4, "magnetic_order": "antiferromagnetic"}, "notes_on_the_results": {"notes": ["Holes: 12.3 mₑ at 9° from a, 70 at 20° from [01−1] and 390 at 19° from [011], with a harmonic mean of 30.5. Their density-of-states mass, with all bands and valleys, is 16.2 mₑ. At the edge's own wavevector, the next band of its spin lies 0.94 eV lower. Among the states within 0.1 eV of the edge, that vertical distance falls to about 0.85 eV.", "The magnetic cell is twice as large as the crystal's primitive cell. That folds the bands, so the next band can be the same one, brought from another wavevector.", "The remaining notes are on the crystal's structure and ground state.", "The crystal's structure is within 0.1 Å of space group R3m.", "The crystal's relaxation began in space group R3m with 14 atoms in the primitive cell, and didn't keep that symmetry.", "In rougher runs, whose k-points may differ, another magnetic order lies only 1.9 meV per Fe or Cr atom above the one that is given, and has a gap in r²SCAN+U that is about 0.3 eV narrower."], "on_the_method": {"known_error": "We have no test on magnets or on bands as narrow as its holes', whose masses depend strongly on the functional and the U, and whose real carriers often hop as small polarons."}}, "run_times": {"this_property": ["r²SCAN+U single point with band energies, 6 runs (28 atoms, 168 k-points, spin-polarised): from 39 s (bands at 1 k-point) to 3.1 min (bands at 320 k-points) on 16 vCPUs (AMD EPYC), summing to 11 min.", "BoltzTraP2, band interpolation and Boltzmann transport (28 atoms, 10 bands, 455 irreducible k-points): 12 s on 4 vCPUs (AMD EPYC).", "Together these used 3.0 vCPU-hours."]}}